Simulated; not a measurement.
{"film": "amorphous Ga–Zn oxide (Ga:Zn = 2:1)", "defect": "an oxygen vacancy", "method": "Plane-wave PAW DFT in VASP 6.6.1, with the potentials In_d, Ga_d_GW, Zn, O and H, at 450 eV, in a periodic amorphous cell of about 72 metal atoms, made self-consistent at the one k-point (¼, ¼, ¼). Each run begins with a rough one in PBEsol, which in a charged cell gives a BRMIX warning, as it starts from neutral atoms. Every run is a single point at a structure that r²SCAN relaxed in our DFT code, in a cell that a learned potential had quenched. A defect's structure is a minimum from a search about one site. It needn't be the lowest there, nor its charge the stable one. The cell has one defect for about 100 O, and a uniform background cancels any charge. Its O are matched to the perfect film's by the least movement, which also names any vacant site, and a distance from the defect is from the nearest of that site and its H. r²SCAN and LAK are meta-GGAs, and HSE06 is a screened hybrid. A quadrupole coupling, as NMR sees it, is C_Q = eQV_zz/h, where V_zz is the largest principal value in size of the electric field gradient at the nucleus, with the atoms at rest and no spin. η is that tensor's asymmetry, from 0 to 1, and near 1 the sign of C_Q means little. Q is 2.85783 for ²H, −25.58 for ¹⁷O, 772 for ¹¹⁵In, 107 for ⁷¹Ga and 122 for ⁶⁷Zn, in mb (Pyykkö, Mol. Phys. 116, 1328, 2018), the last good to 8%. The cores are frozen, so their polarisation is left out. The atoms described are any H, any hydroxyl's O, the nearest metal to any H on metal and, where electrons are trapped, the nearby metal or pair of metals whose spheres gain most s electrons in r²SCAN. Beside an H, those must also match the metals that hold the electrons in our DFT code. If that leaves no O or no metal, the most changed one is added, which is that within 4 Å whose 1s level the defect moves most, up or down. In, Ga and Zn count as bonded to O within 2.65, 2.35 and 2.5 Å, and to H within 2.45, 2.2 and 2.25, and H to O within 1.3.", "film's_making": "The film is modelled by 8 cubic, periodic and stoichiometric cells of 168 atoms, with no surface and no hydrogen of their own. A learned potential cooled each from a melt, at 10 K/ps from 1,900 to 700 K, at no pressure. r²SCAN relaxed the cells to zero pressure, though a cube keeps a shear stress of about 1 GPa, and aged them: it put a vacancy (neutral, and +2) or a proton at each O, or a hydride beside each metal atom, relaxed, undid that and relaxed again, and kept any form that was over 0.04 eV lower with no O–O or metal–metal bond. A wider search can still find lower ones. A sputtered or ALD film isn't made so, and its structure may differ.", "known_errors": "Against PySCF's r²SCAN with all electrons in 11 small molecules, the gradients at In, Ga and Zn were on average 10 to 12% too small with the usual potentials, and 2 to 4% with semicore ones, which free the next s and p shells. With either they were about 4% too small at O, and 3% too large at H. In four cells of amorphous InGaZnO₄, semicore potentials raised In's by 10%, Ga's by 9% and Zn's by 4%. No value here is corrected for that. In five defects' cells with the usual potentials, a cutoff of 600 eV or four k-points moved an element's in r²SCAN by under 1% on average. No larger cell was tried, and no second code has repeated a film.", "lab_check": "Against seven measured couplings of Zn, Ga and O in crystalline oxides and hydroxides, r²SCAN's median miss was 20%, which misses our bar of 15%, LAK's 20% and HSE06's 18%. r²SCAN's were 20 to 26% too small at three Ga, 43% at the one Zn, and up to 17% too large at three O. With semicore potentials, which we tried afterwards, its median miss was 18%. We found none at In or H, or in a film.", "series": "Quadrupole couplings: oxygen vacancies in amorphous Ga–Zn oxide (Ga:Zn = 2:1)", "cell": {"name": "cell 1, site 96", "atoms_with_no_defect": "Ga48 Zn24 O96", "side_Å": 12.83, "film's_density_g/cm³": 5.08}, "charge": "+2", "metals_about_the_vacant_site_in_the_perfect_film": "Ga2Zn", "atoms_within_4_Å_of_the_defect_or_described_below,_by_their_numbers_in_this_cell,_xyz_in_Å": "the vacant site: 0.00 0.00 0.00; O 76: -1.68 -0.79 0.19; Ga 17: -0.93 -0.78 -1.60; Ga 12: -1.21 -0.27 1.92; Zn 53: 0.03 2.43 0.42; O 153: 0.81 -0.73 -2.25; O 141: -0.34 1.42 2.11; O 158: 0.38 2.43 -1.46; O 79: 2.71 0.94 -0.78; O 103: -1.54 0.71 -2.51; Ga 3: 2.54 -0.73 -1.60; O 102: -0.43 -1.86 2.49; O 128: 2.10 0.41 2.36; Ga 44: 2.94 1.34 1.00; O 93: -1.87 2.92 -0.21; O 123: 2.71 -2.14 -0.40; O 121: -1.70 -2.44 -1.88; Ga 26: -2.59 -2.49 -0.22; Zn 70: 0.47 0.78 -3.54; Ga 25: -1.66 2.59 -1.99; Ga 4: 2.16 2.46 -1.86; O 118: -2.61 0.61 2.86; O 101: 2.28 3.08 0.97", "about_this_form": ["The film doesn't go back once this defect is undone, so its changes include a lasting rearrangement."], "nuclei": [{"nucleus": "¹⁷O of atom 118", "is": "the most changed O within 4 Å", "neighbours_(and_how_many_O_each_metal_has)": "Zn at 1.86 Å (3 O), Ga at 1.90 Å (4 O), Ga at 1.90 Å (4 O)", "from_the_defect_Å": 3.92, "in_the_perfect_film": "Ga at 1.81 Å (4 O), Zn at 1.91 Å (4 O), Zn at 1.94 Å (4 O)", "moved_from_there_Å": 1.06, "in_the_perfect_film_in_r²SCAN": {"C_Q_MHz": 5.13, "η": 0.76}, "C_Q_MHz": {"r²SCAN": 4.92, "LAK": 4.63, "HSE06": 5.01}, "η": {"r²SCAN": 0.36, "LAK": 0.4, "HSE06": 0.37}}, {"nucleus": "⁷¹Ga of atom 12", "is": "the most changed metal within 4 Å", "neighbours": "O at 1.86, 1.87, 1.90 and 1.91 Å; nearest metal Ga at 2.87 Å", "from_the_defect_Å": 2.28, "in_the_perfect_film": "O at 1.85, 1.85, 1.86 and 1.89 Å; nearest metal Zn at 2.94 Å", "moved_from_there_Å": 0.5, "in_the_perfect_film_in_r²SCAN": {"C_Q_MHz": -9.3, "η": 0.72}, "C_Q_MHz": {"r²SCAN": -18.9, "LAK": -18.8, "HSE06": -19.6}, "η": {"r²SCAN": 0.61, "LAK": 0.6, "HSE06": 0.6}}], "other_atoms_within_4_Å": {"columns": "the atom (and its neighbours), its distance from the defect in Å, C_Q in MHz in the perfect film in r²SCAN, the same here in r²SCAN, LAK and HSE06, and η here in r²SCAN", "rows": ["O 76 (Ga3, was Ga2Zn) 1.87 5.37 5.89 5.52 6.08 0.31", "Ga 17 (4 O) 2.00 14.1 21.3 21.2 22.0 0.76", "Zn 53 (5 O, was 4 O) 2.46 -10.8 -25.1 -25.4 -26.4 0.47", "O 153 (Ga2Zn, was Ga2Zn2) 2.50 -2.94 4.33 4.08 4.47 0.92", "O 141 (Ga2Zn2, was Ga2Zn) 2.57 -3.85 2.91 2.82 2.94 0.92", "O 158 (Ga2Zn, was Ga2Zn2) 2.86 3.67 4.91 4.51 5.05 0.42", "O 79 (Ga3) 2.97 6.45 5.96 5.54 6.17 0.30", "O 103 (Ga2Zn2) 3.02 -3.94 -3.97 -3.77 -4.13 0.41", "Ga 3 (4 O) 3.09 -5.9 -8.9 -9.0 -9.3 0.96", "O 102 (Ga3) 3.14 6.44 6.11 5.58 6.36 0.57", "O 128 (Ga2Zn) 3.19 4.11 4.49 4.19 4.61 0.15", "Ga 44 (4 O) 3.39 19.6 -16.9 -16.7 -17.5 0.54", "O 93 (Ga2Zn) 3.47 5.51 -4.38 -4.07 -4.59 0.83", "O 123 (Ga3) 3.48 5.63 5.20 4.78 5.44 0.19", "O 121 (Ga2Zn) 3.52 4.28 4.64 4.36 4.79 0.19", "Ga 26 (4 O) 3.60 14.7 24.1 24.2 24.9 0.75", "Zn 70 (5 O) 3.65 -16.5 -23.0 -23.6 -23.6 0.93", "Ga 25 (5 O) 3.67 8.2 -11.0 -11.1 -11.4 0.41", "Ga 4 (4 O) 3.77 20.2 20.3 20.4 21.3 0.94", "O 101 (Ga3Zn, was Ga2Zn) 3.95 3.70 3.27 -3.09 3.42 0.99"]}, "run_times": ["r²SCAN ground state, with core levels and field gradients, in VASP, 2 runs (167 to 168 atoms): 494 to 550 s each on 16 vCPUs (Intel Xeon).", "LAK ground state, with core levels and field gradients, in VASP (167 atoms): 589 s on 16 vCPUs (Intel Xeon).", "HSE06 ground state, with core levels and field gradients, in VASP (167 atoms): 3,081 s on 16 vCPUs (AMD EPYC)."]}